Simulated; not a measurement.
{"material": "amorphous Ta₈₄Hf₁₆ oxide", "nominal_atomic_percent": {"Hf": 4.68, "O": 70.76, "Ta": 24.56}, "how_its_cells_were_made": "The learned potential PET-MAD-S 1.6 cooled 6 melts of about 98 atoms (starting temperature 4300 to 4500 K) at 95 to 99 K/ps, with its pressure corrected to DFT's, to 45% of their starting temperature, and then to 300 K in a few ps. VASP, in r²SCAN+rVV10 without spin, then relaxed each glass's atoms and volume at 0 K. Springs kept the hot anions from pairing. So fast a quench leaves more disorder than a real glass has, and the composition may really crystallise or unmix.", "cell": "Number 3 of 6. One cell's values scatter about the glass's.", "atoms_in_the_cell": {"Hf": 5, "O": 70, "Ta": 24}, "structure": {"method": "A learned potential's quench, last relaxed in r²SCAN+rVV10 by our DFT code.", "cubic_cell_side_angstrom": 10.949, "positions_angstrom": {"Hf": [[2.17, 2.1, 6.35], [9.26, 1.85, 5.89], [8.49, 7.14, 5.84], [5.52, 6.57, 3.76], [2.17, 7.71, 6.63]], "O": [[0.46, 6.98, 7.44], [3.45, 2.48, 9.25], [7.27, 0.9, 5.7], [0.31, 1.24, 5.84], [0.13, 7.74, 9.86], [0.95, 1.15, 2.94], [6.88, 8.77, 10.54], [10.6, 4.92, 8.85], [9.85, 2.77, 4.01], [1.62, 3.84, 7.11], [9.2, 8.16, 7.4], [10.92, 5.01, 3.52], [10.15, 2.19, 9.81], [9.65, 5.49, 5.69], [7.49, 5.96, 4.43], [5.03, 5.04, 9.17], [5.26, 4.54, 4.27], [5.54, 4.53, 6.84], [1.49, 3.94, 10.5], [4.42, 5.99, 2.13], [0.44, 9.47, 6.52], [2.09, 8.84, 8.42], [7.4, 8.51, 4.93], [0.15, 10.63, 8.97], [7.39, 0.46, 9.62], [3.3, 6.45, 7.58], [1.29, 9.08, 0.75], [9.92, 0.01, 0.58], [8.08, 10.26, 2.79], [0.15, 9.82, 3.09], [1.37, 6.94, 2.27], [2.86, 6.61, 10.8], [4.15, 2.59, 6.64], [10.61, 5.82, 0.49], [5.55, 10.31, 4.4], [3.64, 9.32, 6.41], [2.07, 2.85, 4.43], [8.8, 7.78, 1.3], [6.59, 2.48, 7.45], [9.98, 3.39, 6.82], [9.44, 10.75, 5.01], [7.22, 6.68, 7.39], [6.48, 5.95, 0.44], [8.47, 4.98, 2.29], [5.13, 6.9, 5.7], [7.63, 3.32, 4.95], [8.98, 0.88, 7.7], [8.61, 4.26, 10.71], [9.07, 9.41, 9.36], [3.28, 10.61, 2.75], [5.07, 0.29, 7.78], [2.44, 0.31, 4.94], [2.37, 3.06, 2.06], [4.1, 3.98, 0.43], [10.0, 7.68, 4.42], [7.15, 9.63, 7.41], [1.73, 8.59, 4.64], [5.87, 2.4, 9.98], [8.43, 6.79, 9.7], [10.72, 3.18, 1.39], [4.17, 1.52, 1.17], [6.36, 10.8, 1.12], [1.51, 6.06, 5.42], [5.48, 7.9, 8.65], [4.66, 1.98, 4.1], [4.04, 8.0, 3.75], [1.66, 1.03, 0.39], [6.3, 7.99, 2.42], [4.14, 10.51, 10.04], [2.36, 0.6, 7.75]], "Ta": [[7.52, 10.27, 4.53], [5.37, 0.75, 10.86], [0.68, 6.99, 4.0], [3.8, 9.67, 4.4], [0.56, 3.18, 3.05], [2.68, 2.64, 0.05], [6.94, 0.51, 7.73], [3.44, 10.2, 8.22], [5.68, 3.19, 5.38], [8.85, 4.61, 4.03], [5.06, 3.24, 8.44], [4.56, 5.71, 0.34], [0.46, 10.44, 4.91], [7.47, 8.19, 8.76], [1.15, 7.16, 0.38], [0.61, 10.7, 1.43], [10.45, 3.92, 10.51], [8.39, 6.03, 0.47], [5.17, 6.38, 7.49], [9.49, 0.41, 9.59], [3.11, 1.55, 3.14], [10.76, 8.79, 8.37], [0.13, 4.95, 7.08], [7.37, 9.03, 1.41]]}}, "density": {"method": "The volume that VASP's r²SCAN+rVV10 gave after the learned potential's quench.", "known_error": "It was 4% from the measured density (root mean square) in 45 oxide glasses and dense films.", "g_per_cm3": 8.04}, "thermal_conductivity": {"method": "Calculated by the harmonic theory of Allen and Feldman, in r²SCAN+rVV10 without spin, by our plane-wave PAW DFT code. That relaxed the cell's atoms again at its volume, to 0.003 eV/Å, and found its force constants by perturbation theory, at 500 eV and Γ. They were interpolated to 4×4×4 wavevectors, with the long-ranged forces of the Born charges. A mode's diffusivity sums its couplings to the others by the heat flux, and we gave that sum's delta function a Gaussian's standard deviation of 1.1 meV, which is four spacings of the lower half of the modes. The modes have Bose–Einstein statistics, and the structure is frozen at every temperature. Anharmonicity, the long free paths of sound waves, any electrons' heat and a film's interfaces are left out.", "known_error": "It usually reads low, and it failed its check on films. For about 55 bulk oxide glasses at room temperature, it gave a median 0.8 of the measured value, and 0.65 to 1.1 for eight in ten. About a quarter of those were measured as diffusivities, which we multiplied by our own heat capacities. For 19 oxide and nitride films the median was 0.8 too, but that range was 0.5 to 1.6, and it predicted the changes between one laboratory's films no better than assuming none. In–Zn and In–Ga–Zn oxides read 0.45 to 0.75, and no oxide of Hf or Zr could be checked. Other temperatures are nearly unchecked, and the cold values can be much lower still, as Si₃N₄'s was at 100 K.", "cautions": ["Some of these results are doubtful; see the notes after them."], "at_300_k_w_per_m_k": 0.737, "along_x_y_and_z_at_300_k_w_per_m_k": [0.707, 0.743, 0.76], "by_temperature_w_per_m_k": {"100 K": 0.382, "150 K": 0.512, "200 K": 0.609, "250 K": 0.682, "300 K": 0.737, "400 K": 0.809, "500 K": 0.852, "600 K": 0.878}, "notes_on_the_results": {"cautions": ["In this cell, some interpolated modes away from Γ are imaginary, and are left out."]}}, "dielectric_response": {"method": "Perturbation theory in r²SCAN+rVV10 by our DFT code, on a shifted 2×2×2 mesh, with the ions' part from the harmonic modes at Γ. One soft mode can dominate that part in a cell.", "known_error": "These weren't themselves checked against measurements. In 356 oxide cells both constants were a median 2% above those of a method in VASP, whose static constant erred by about 25% against measured oxides. That one was 1.6 to 1.8 times too high for five of nine films with much La or Zr, and only 0.4 to 0.6 of the four highest measured constants, those of Nb₂O₅, SrTa₂O₆, LaLuO₃ and a bismuth borate.", "electronic_dielectric_constant": 4.46, "static_dielectric_constant": 22.0, "mean_born_charges_e": {"Hf": 5.54, "O": -2.54, "Ta": 6.25}}, "run_times": ["r²SCAN+rVV10 relaxation, perturbation theory with a field and Allen–Feldman sums in our DFT code (99 atoms): 729 s on 16 vCPUs (AMD EPYC)."]}